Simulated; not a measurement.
{"formula": "Y4CrOS6", "space_group": "Pmn2_1", "property": "lattice thermal conductivity", "of": {"temperature_K": 300}, "method": {"name": "harmonic phonons by finite displacements in r²SCAN", "program": "Our DFT code for the forces and phonopy 4.13 for the interpolation, with our own scripts for the force constants and sums", "known_error": "In our tests of r²SCAN, 11 of 136 crystals with a measured structure had an imaginary mode, and in 7 crystals whose lowest mode was at 20i to 73i cm⁻¹, VASP's lay within 9 cm⁻¹ of it."}, "notes": ["Wavevectors q are in the reciprocal axes of the conventional cell.", "The remaining notes are on the crystal's structure and ground state.", "r²SCAN can choose the wrong magnetic order, or give one to a crystal that really has none.", "r²SCAN puts the magnetic metals Cr, Fe and Co too low in energy beside many of their compounds, so this crystal's energy above the hull may be too high."], "caution": "The crystal's structure or ground state is in some doubt; see the notes after the results.", "values": {"conductivity_W_per_m_K": null}, "structure": {"cell": {"a": 9.067, "b": 15.716, "c": 6.538}, "sites": [["Y", "2a", 0, 0.0496, 0], ["Y", "2a", 0, 0.45, 0.4601], ["Y", "2a", 0, 0.5836, 0.9908], ["Y", "2a", 0, 0.8996, 0.5306], ["Y", "4b", 0.1999, 0.6506, 0.4628], ["Y", "4b", 0.2072, 0.8545, 0.9946], ["Cr", "2a", 0, 0.252, 0.8199], ["Cr", "2a", 0, 0.2531, 0.3192], ["O", "2a", 0, 0.5823, 0.3333], ["O", "2a", 0, 0.9162, 0.8688], ["S", "2a", 0, 0.1256, 0.6175], ["S", "2a", 0, 0.3772, 0.0533], ["S", "2a", 0, 0.7171, 0.7374], ["S", "2a", 0, 0.7779, 0.2473], ["S", "4b", 0.1858, 0.1873, 0.0983], ["S", "4b", 0.187, 0.3113, 0.5658], ["S", "4b", 0.1942, 0.9818, 0.2902], ["S", "4b", 0.2008, 0.5176, 0.7358]], "relaxed_in": "r²SCAN", "starting_structure": "a guess, made by putting other elements into another crystal's structure, and relaxing or resizing it with learned potentials"}, "ground_state": {"method": "r²SCAN", "program": "our DFT code", "energy_above_hull_meV_per_atom": 60, "magnetic_order": "ferrimagnetic"}, "notes_on_the_results": {"notes": ["No conductivity was calculated, since the Boltzmann equation needs every phonon to be real.", "There are imaginary modes at 8 of the 8 wavevectors that were calculated. The lowest calculated mode is 79i cm⁻¹ at q = (0, 1/2, 1/2). It has 65% of its kinetic energy on S, 23% on Y and 12% on Cr. S moves furthest. So the crystal would distort at 0 K, unless zero-point motion prevents it. Heat can make such a structure stable, which harmonic phonons can't show.", "The remaining notes are on the crystal's structure and ground state.", "The crystal's relaxation began in space group P6_3mc with 24 atoms in the primitive cell, and didn't keep that symmetry.", "Its opposed Cr moments are equal, as in an antiferromagnet, and it counts as ferrimagnetic only because no symmetry relates their sites.", "Against the structure on which the magnetic orders were first compared, the lowest one's relaxation shifts atoms by up to 0.30 Å.", "Without a U, the gap in r²SCAN of a compound with moments on an open d shell can be several times too narrow."]}, "run_times": {"this_property": ["Our DFT code, r²SCAN single point, 355 runs (spin-polarised): from 85 s (48 atoms, 64 k-points) to 10 min (96 atoms, 32 k-points) on 16 vCPUs (AMD EPYC), summing to 32 h.", "Our DFT code, PBEsol+U single point, 2 runs (48 atoms, 12 k-points, spin-polarised): 58 to 65 s each on 4 vCPUs (AMD EPYC).", "Our DFT code, PBEsol+U single point, 2 runs (48 atoms, spin-polarised): 46 s (48 k-points) and 70 s (64 k-points) on 16 vCPUs (AMD EPYC).", "Our DFT code, PBEsol+U search for the lowest filling of the orbitals (48 atoms, 4 k-points, spin-polarised, light settings): 79 s on 16 vCPUs (AMD EPYC).", "Our DFT code, PBEsol+U relaxation (48 atoms, 24 k-points, spin-polarised, 7 steps): 84 s on 16 vCPUs (AMD EPYC).", "Our DFT code, PBEsol+U single point with band energies, 2 runs (48 atoms, 48 k-points, spin-polarised): 93 s (bands at 64 k-points) and 94 s (bands at 30 k-points) on 16 vCPUs (AMD EPYC).", "Our DFT code, PBEsol+U DFPT permittivity and Born charges with their ground state (48 atoms, 24 k-points, further k-points of its own for the field's response, spin-polarised): 4.7 min on 16 vCPUs (AMD EPYC).", "phonopy, phonon spectrum and thermal properties from given force constants (48 atoms): 11 s on 4 vCPUs (AMD EPYC).", "phonopy, phonon density of states from given force constants (48 atoms): 3 s on 4 vCPUs (AMD EPYC).", "Together these used 517 vCPU-hours."]}}